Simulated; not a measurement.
{"formula": "Nb2Mn21C6", "space_group": "Fm-3m", "property": "relaxed structure and formation energy", "method": {"name": "r²SCAN", "program": "dft", "known_error": "On magnetic metals in our tests, it missed measured formation enthalpies by 0.08 eV per atom and volumes by 2% on average. Its competing phases and elements may have used any of our builds. Put on one zero, their energies agreed within 0.13 meV per atom in nine of ten, but about one magnetic run in fifty ended in another state."}, "notes": ["A learned potential took the relaxation's first steps, and DFT finished it. No distortion of lower symmetry was looked for, except any that an order of spins or orbitals brings, so the crystal may be unstable against one.", "The hull is built from a list of measured and predicted phases of these elements, in the same method. Most of those were relaxed by a learned potential and then loosely by DFT, which in a few left the potential's cell as it was.", "In our tests the cohesive energies of 22 transition metals missed by 0.4 eV per atom on average, and a compound carries its elements' errors in proportion.", "The states at the Fermi level are averaged over about 0.1 eV.", "A label such as Mn1 counts that element's sites, in the structure's order.", "Our list of phases has no other structure of this formula, so none was compared.", "A non-collinear magnetic order, of which none was calculated, may be lower.", "r²SCAN can give a metal moments that are too large, or that the real one lacks, and can choose the wrong order.", "r²SCAN's large moments on Mn made several metals' volumes over 5% too large in our tests."], "caution": "Some of these results are doubtful; see the notes after them.", "structure": {"cell": {"a": 10.806}, "sites": [["Nb", "8c", 0.25, 0.25, 0.25], ["Mn", "4a", 0, 0, 0], ["Mn", "32f", 0.3858, 0.3858, 0.3858], ["Mn", "48h", 0, 0.1702, 0.1702], ["C", "24e", 0.282, 0, 0]], "relaxed_in": "r²SCAN", "before_relaxation": {"source": "a calculated one from the Alexandria database", "space_group": "Fm-3m", "cell": {"a": 10.534}, "sites": [["Nb", "8c", 0.25, 0.25, 0.25], ["Mn", "4a", 0, 0, 0], ["Mn", "32f", 0.3853, 0.3853, 0.3853], ["Mn", "48h", 0, 0.1663, 0.1663], ["C", "24e", 0.2745, 0, 0]]}}, "values": {"formation_energy_eV_per_atom": 0.003, "energy_above_hull_meV_per_atom": 148, "cohesive_energy_eV_per_atom": 4.35, "band_gap_eV": 0.0, "states_at_fermi_level_per_eV_per_atom": 0.59, "unenhanced_sommerfeld_coefficient_mJ_per_K2_per_mol_of_atoms": 1.38, "density_g_per_cm3": 7.43, "volume_Å3_per_atom": 10.88, "magnetic_order": "ferrimagnetic", "kind_of_order_is_decided_in_this_method": false, "net_moment_μB_per_formula_unit": 13.0, "dimensions_of_bonding": 3, "is_polar": false, "nearest_neighbours_Å": {"Mn–C": 2.08, "Mn–Mn": 2.44, "Nb–Mn": 2.54}, "neighbours": {"Nb": "16 Mn (4 at 2.54 and 12 at 2.96 Å)", "Mn1": "12 Mn at 2.60 Å [cuboctahedron]", "Mn2": "3 C at 2.08 Å, 9 Mn (3 at 2.47 and 6 at 2.70 Å) and 1 Nb at 2.54 Å", "Mn3": "2 C at 2.20 Å (157° apart), 10 Mn (1 at 2.44, 5 at 2.60 and 4 at 2.70 Å) and 2 Nb at 2.96 Å", "C": "8 Mn (4 at 2.08 and 4 at 2.20 Å) [CMn₈ square antiprism]"}, "lowest_mixture_of_other_formulas": [{"formula": "Mn4C", "space_group": "Pm-3m", "share_of_atoms": 0.747, "formation_energy_eV_per_atom": -0.076, "structure_is_from": "our own calculations"}, {"formula": "Nb6C5", "space_group": "C2/m", "share_of_atoms": 0.126, "formation_energy_eV_per_atom": -0.699, "structure_is_from": "the Materials Project"}, {"formula": "Mn", "share_of_atoms": 0.126}], "energy_above_that_mixture_meV_per_atom": 148}, "notes_on_the_results": {"notes": ["Through its 3 C, Mn2 shares edges with 3 Mn, and corners with 15 Mn (Mn–C–Mn 78 to 143°). Through its 2 C, Mn3 shares corners with 14 Mn (Mn–C–Mn 72 to 143°). That count leaves out Nb.", "The formation energy is relative to bcc Nb, antiferromagnetic δ-Mn (lower in r²SCAN than its usual form) and graphite.", "The magnetic order is undecided, since the lowest states are too close to rank with confidence.", "In its magnetic order, a distortion strains the crystal by up to 0.9% and shifts atoms by up to 0.08 Å, which is averaged out in the structure that is given."]}, "run_times": {"relaxation_and_ground_state": ["The learned potential PET-OMat, first guess at the structure, which DFT may not use (29 atoms): 11 s on 4 vCPUs (AMD EPYC).", "r²SCAN single point (29 atoms, 3×3×3 k-mesh, spin-polarised): 5.8 min on 4 vCPUs (Intel Xeon).", "r²SCAN single point, 2 runs (29 atoms, 5×5×5 k-mesh, spin-polarised, light settings): 32 to 35 s each on 16 vCPUs (Intel Xeon).", "r²SCAN relaxation, 12 runs (spin-polarised): from 26 s (29 atoms, 5×5×5 k-mesh, 6 steps) to 9.7 min (29 atoms, 5×5×5 k-mesh, 13 steps) on 16 vCPUs (Intel Xeon), summing to 37 min.", "r²SCAN single point, 98 runs (spin-polarised): from 9 s to 17 min (both of those: 29 atoms, 5×5×5 k-mesh, light settings) on 16 vCPUs (Intel Xeon), summing to 3.9 h.", "r²SCAN single point (29 atoms, 3×3×3 k-mesh, spin-polarised): 82 s on 4 vCPUs (Intel Xeon).", "r²SCAN single point with band energies (29 atoms, 432 k-points, bands at 153 k-points, spin-polarised): 7.8 min on 16 vCPUs (Intel Xeon).", "Together these used 75 vCPU-hours."]}}